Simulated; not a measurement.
{"formula": "CaY2Se3", "space_group": "P-3m1", "property": "optical response and colour of a metal", "method": {"name": "r²SCAN", "program": "dft", "known_error": "In our tests on 21 metals, its reflectance near 633 nm missed the measured one by 4 percentage points in the median, but by 19 to 28 in copper, TiN and AuAl₂, and in an earlier test by 38 in VN."}, "notes": ["The spectrum is that of independent particles, without local fields or spin–orbit coupling. The free electrons' damping isn't calculated, but taken as 0.1 eV. The transitions between bands are smeared by 0.1 eV, and their lifetimes, which would smooth peaks and dips, are left out.", "A reflectance is a flat surface's at normal incidence, and the colour is that of its mirror reflection in daylight. They and ε are means over polarisations. The film is free-standing and has that mean ε, and the sunlight is AM1.5G. The sphere is far smaller than the wavelength, and a value for a range is a mean over photon energy. The dip is the lowest clear local minimum from 390 to 750 nm, and its place is only rough.", "The lowest plasmon is taken as the first energy at which ε₁ rises through zero with an ε₂ under 2, or under 5 if that zero is sharp. The strongest peak of energy loss can lie far higher."], "values": {"unscreened_plasma_energy_of_free_electrons_eV": 3.13, "least_unscreened_plasma_energy_over_polarisations_eV": 1.34, "polarisation_of_plasmon_and_onset": "across c", "lowest_plasmon_eV": 2.3, "interband_onset_eV": null, "width_of_clear_window_above_plasmon_eV": 0.0, "reflectance_percent": {"450 nm": 9, "550 nm": 34, "633 nm": 61, "650 nm": 64}, "permittivity_at_633_nm": {"ε1": -4.2, "ε2": 3.5}, "dip_in_reflectance": {"wavelength_nm": 430, "reflectance_percent": 6}, "interband_ε2": {"0.5 eV": 17, "0.75 eV": 4.1, "1 eV": 5.9, "1.25 eV": 31, "1.5 eV": 11, "2 eV": 3.1, "3 eV": 0.82, "5 eV": 6.8}, "plasmonic_quality_−ε1/ε2_at_633_nm": 1.2, "colour_CIELAB": {"L*": 68, "a*": 16, "b*": 49, "C*": 51}, "sunlight_absorbed_by_an_opaque_piece_percent": 46, "daylight_through_a_10_nm_film_percent": 78, "width_of_hyperbolic_range_eV": 0.69, "absorption_of_a_small_sphere_in_water_um2_per_um3": {"400 to 700 nm": 33, "700 to 1350 nm": 13}, "mean_interband_ε2_from_800_to_2500_nm": 13}, "structure": {"cell": {"a": 4.115, "c": 10.051}, "sites": [["Ca", "1a", 0, 0, 0], ["Y", "2d", "1/3", "2/3", 0.3465], ["Se", "1b", 0, 0, 0.5], ["Se", "2d", "1/3", "2/3", 0.8286]], "relaxed_in": "r²SCAN", "starting_structure": "a calculated one from the Open Quantum Materials Database"}, "ground_state": {"method": "r²SCAN", "program": "dft", "energy_above_hull_meV_per_atom": 0, "magnetic_order": "none"}, "notes_on_the_results": {"notes": ["The free electrons' plasma energy is 3.13 eV (3.7 across c and 1.3 along c). The plasmon is given for light polarised across c, where the crystal conducts best. With the transitions between bands, the lowest plasmon lies at 2.30 eV, where that polarisation's ε₁ rises through zero and ε₂, with the free electrons' part, is 1.2. By axis, the lowest plasmons are: 2.30 eV across c and 2.74 eV (a zero at 0.30 eV is too damped) along c.", "Up to 8 eV, the mean ε₂ of the transitions between bands has a local peak of 32 at 1.2 eV. For light polarised across c, the ε₂ of the transitions between bands is already over 1 at 0.3 eV, the lowest energy that is looked at, so no onset is given. But it falls under 1 higher up. Counting only energies below 5 eV, it stays there longest from 2.38 eV, and that stretch ends at 3.28 eV. It is over 1 at the plasmon, so no clear window, in which it would stay under 1, opens there.", "At 633 nm, depending on the polarisation, it reflects 60% across c and 65% along c, a contrast of 5 points.", "Between 0.5 and 5 eV, a small sphere of it in water absorbs with its most prominent peak at 1.91 eV, where its cross-section for each volume is 73 μm² per μm³ and ε is −3.1 + 1.9i for the polarisation that absorbs most. The sphere's plasmon needs ε₁ near −3.5 and a small ε₂.", "From 0.42 eV to 1.11 eV the crystal is hyperbolic: ε₁ is negative for one polarisation and positive for another, and in both larger in size than ε₂. The loss matters least at 0.80 eV, where ε is −31 + 7.4i across c and 26 + 1.2i along c. Its lower end is set by the positive ε₁, and just beyond it ε is 7.0 + 7.2i along c. Its upper end is set by the negative ε₁, and just beyond it ε is −8.2 + 8.5i across c."]}, "run_times": {"this_property": ["r²SCAN single point with independent-particle optics (6 atoms, 540 k-points, 98 bands, k·p interpolation between the k-points): 55 s on 4 vCPUs (AMD EPYC)."]}}